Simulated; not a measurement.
{"formula": "Rb2CaCdSb2", "space_group": "Ibam", "property": "spin–orbit splittings at the band edges", "method": {"name": "r²SCAN with spin–orbit coupling", "program": "dft", "known_error": "In our tests on 11 semiconductors with no atom heavier than tellurium, r²SCAN's split-off energies were typically 5% under the measured ones (in Carrier and Wei, arXiv:cond-mat/0403409), while its gaps are usually too narrow, and its spin splittings have had only one test against measurement (Sakano et al., arXiv:1205.3005)."}, "notes": ["The bands, and so the gap, were made self-consistent with spin–orbit coupling, with no atom moved.", "The crystal has an inversion, which with time reversal keeps every level twofold, so no band's spins are split.", "Coordinates of k are in the reciprocal axes of the conventional cell.", "The remaining notes are on the crystal's structure and ground state.", "The gap in r²SCAN+rVV10 is typically 20 to 30% too narrow, by our tests.", "With spin–orbit coupling a gap in r²SCAN+rVV10 is usually too narrow, so it needn't be nearer the real one than the gap without."], "structure": {"cell": {"a": 7.166, "b": 16.825, "c": 7.303}, "sites": [["Rb", "8j", 0.2361, 0.3231, 0], ["Ca", "4a", 0, 0, 0.25], ["Cd", "4b", 0.5, 0, 0.25], ["Sb", "8j", 0.2358, 0.5988, 0]], "relaxed_in": "r²SCAN+rVV10", "starting_structure": "a calculated one from the Alexandria database"}, "values": {"r²SCAN_gap_without_the_coupling_eV": 1.47, "r²SCAN_gap_with_the_coupling_eV": 1.35, "valence_top_at": "zone-boundary point k = (0, 1, 0)", "conduction_bottom_at": "Γ", "valence_spin_splitting_meV": 0, "valence_spin_splitting_coefficient_α_eV_Å": 0, "conduction_spin_splitting_meV": 0, "conduction_spin_splitting_coefficient_α_eV_Å": 0}, "ground_state": {"method": "r²SCAN+rVV10", "program": "dft", "energy_above_hull_meV_per_atom": 0, "magnetic_order": "none"}, "notes_on_the_results": {"notes": ["Without the coupling, neither edge is a threefold level that lies clear of the other bands, so no split-off energy is given."]}, "run_times": {"this_property": ["r²SCAN single point, 2 runs (12 atoms): 10 s (24 k-points) and 21 s (96 k-points) on 4 vCPUs (Intel Xeon).", "r²SCAN single point with band energies (12 atoms, 24 k-points, bands at 45 k-points): 8 s on 16 vCPUs (AMD EPYC).", "r²SCAN single point with band energies (12 atoms, 24 k-points, bands at 17 k-points): 17 s on 4 vCPUs (Intel Xeon).", "r²SCAN+SOC single point with band energies (12 atoms, 24 k-points, with a search for the band edges over many further k-points): 39 s on 16 vCPUs (Intel Xeon).", "Together these used 16 vCPU-minutes."]}}